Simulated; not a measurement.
{"formula": "Ni2Si(P2O7)2", "space_group": "C2/c", "property": "dielectric response", "method": {"name": "r²SCAN+U (U = 2.4 eV on Ni) finite displacements for the vibrations and the Born charges, by forces and Berry phases, and HSE06 perturbation theory for the electronic permittivity, at 0 K, in its magnetic order", "program": "dft", "known_error": "In our tests of this method on magnetic insulators in which HSE06 gave a value, most of them with a U, the electronic permittivity was typically 5% from the measured one (12 crystals, whose mean errors reached 10%), and the static one typically 7% (15, many measured at room temperature, whose mean errors reached 21%)."}, "notes": ["Perturbation theory here doesn't take r²SCAN with spin, so the electronic permittivity is HSE06's, on the same structure.", "The indices and the reflectance, at normal incidence, hold well below the gap and above the vibrations, and the polarisability is by Clausius and Mossotti's relation. A single permittivity is a mean over directions, and the single index and the reflectance follow from the mean electronic permittivity. The principal indices are listed lowest first, and the birefringence is their spread.", "Tensors have x along a and y in the plane of a and b, and a Born tensor is that of the atom at its site's listed position, with a row for each direction of the field. An element's sites are numbered in the structure's order.", "The listed frequencies are harmonic, at Γ and transverse, with each degenerate set given once. Stability away from Γ wasn't calculated.", "The remaining notes are on the crystal's structure and ground state.", "In our tests on oxides of divalent Mn or Ni, the gap in r²SCAN with a U was mostly too narrow, by up to 1.8 eV.", "r²SCAN+U can choose the wrong magnetic order, or give one to a crystal that really has none."], "structure": {"cell": {"a": 16.93, "b": 4.91, "c": 12.22, "beta": 103.63}, "sites": [["Ni", "8f", 0.2476, 0.1498, 0.129], ["Si", "4e", 0, 0.8385, 0.25], ["P", "8f", 0.1267, 0.3683, 0.6365], ["P", "8f", 0.1365, 0.1663, 0.4158], ["O", "8f", 0.0456, 0.353, 0.6776], ["O", "8f", 0.0642, 0.0299, 0.3318], ["O", "8f", 0.0955, 0.2172, 0.5186], ["O", "8f", 0.1442, 0.3404, 0.1201], ["O", "8f", 0.1544, 0.4305, 0.3678], ["O", "8f", 0.1946, 0.1968, 0.7073], ["O", "8f", 0.2056, 0.0318, 0.9553]], "relaxed_in": "r²SCAN+U (U = 2.4 eV on Ni)", "starting_structure": "a measured one from the Crystallography Open Database"}, "values": {"static_permittivity": 5.63, "electronic_permittivity": 2.65, "ionic_permittivity": 2.98, "refractive_index": 1.63, "principal_refractive_indices": [1.613, 1.634, 1.635], "birefringence": 0.022, "reflectance_below_the_gap": 0.057, "electronic_polarisability_Å3_per_formula_unit": 20.9, "static_permittivity_tensor": [[5.15, 0, -0.28], [0, 5.33, 0], [-0.28, 0, 6.41]], "electronic_permittivity_tensor": [[2.6, 0, -0.01], [0, 2.67, 0], [-0.01, 0, 2.67]], "born_charges_e": [{"site": "Ni", "mean": 2.19, "tensor": [[1.99, 0.06, -0.02], [-0.23, 2.37, -0.04], [-0.13, 0.08, 2.21]]}, {"site": "Si", "mean": 3.89, "tensor": [[4.65, 0, 0.03], [0, 3.33, 0], [0.49, 0, 3.7]]}, {"site": "P1", "mean": 3.72, "tensor": [[3.76, 0.09, -0.47], [0.28, 3.54, 0.01], [-0.05, 0.17, 3.85]]}, {"site": "P2", "mean": 3.79, "tensor": [[3.56, 0.39, 0.39], [-0.14, 3.83, 0.08], [0.03, 0.11, 3.99]]}, {"site": "O1", "mean": -1.82, "tensor": [[-2.85, -0.57, 0.8], [-0.52, -1.21, 0.28], [0.68, 0.29, -1.4]]}, {"site": "O2", "mean": -1.91, "tensor": [[-2.07, -0.83, -1.04], [-0.69, -1.6, -0.75], [-1.09, -0.88, -2.07]]}, {"site": "O3", "mean": -1.76, "tensor": [[-1.22, 0.13, 0.52], [0.15, -1.25, -0.64], [0.54, -0.68, -2.81]]}, {"site": "O4", "mean": -1.45, "tensor": [[-1.29, 0.5, 0.1], [0.5, -2.05, -0.11], [0.04, -0.06, -1.03]]}, {"site": "O5", "mean": -1.52, "tensor": [[-1.34, -0.58, 0.14], [-0.41, -1.96, 0.44], [0.14, 0.44, -1.27]]}, {"site": "O6", "mean": -1.57, "tensor": [[-1.39, 0.42, -0.22], [0.39, -1.55, 0.02], [-0.31, 0.07, -1.77]]}, {"site": "O7", "mean": -1.61, "tensor": [[-1.48, -0.57, -0.22], [-0.62, -1.78, -0.21], [-0.09, -0.14, -1.56]]}], "infrared_active_frequencies_cm-1": [88, 99, 111, 126, 138, 147, 155, 164, 183, 186, 200, 220, 226, 231, 236, 246, 264, 280, 280, 304, 305, 323, 325, 369, 382, 382, 406, 424, 437, 457, 471, 473, 504, 511, 518, 535, 537, 553, 578, 580, 615, 708, 710, 747, 793, 799, 975, 1037, 1039, 1064, 1071, 1099, 1135, 1153, 1192, 1206, 1218, 1222, 1235, 1264], "permittivity_that_each_adds": [0.02, 0.0, 0.01, 0.04, 0.04, 0.01, 0.2, 0.07, 0.03, 0.02, 0.15, 0.13, 0.05, 0.2, 0.0, 0.02, 0.06, 0.07, 0.02, 0.0, 0.07, 0.0, 0.03, 0.06, 0.0, 0.06, 0.01, 0.12, 0.01, 0.12, 0.07, 0.19, 0.2, 0.0, 0.04, 0.0, 0.0, 0.06, 0.07, 0.0, 0.01, 0.01, 0.0, 0.01, 0.02, 0.0, 0.21, 0.01, 0.04, 0.01, 0.15, 0.02, 0.02, 0.06, 0.05, 0.05, 0.0, 0.02, 0.05, 0.0], "other_optical_frequencies_cm-1": [56, 99, 108, 112, 120, 121, 145, 153, 164, 166, 172, 185, 186, 200, 203, 212, 220, 223, 237, 261, 267, 269, 295, 297, 334, 343, 367, 371, 393, 412, 420, 443, 452, 467, 470, 493, 504, 517, 544, 550, 557, 562, 576, 667, 732, 743, 746, 753, 792, 975, 979, 1042, 1052, 1104, 1114, 1141, 1157, 1203, 1208, 1213, 1220, 1237, 1273], "highest_polar_longitudinal_frequency_cm-1": 1321}, "ground_state": {"method": "r²SCAN+U", "program": "dft", "energy_above_hull_meV_per_atom": 0, "magnetic_order": "antiferromagnetic"}, "notes_on_the_results": {"notes": ["Of the 2.98 that the ions add to the mean permittivity, 0.21 comes from the vibration at 975 cm⁻¹ (kinetic energy 81% O and 16% P). The lowest vibration that adds 0.1 or more is at 155 cm⁻¹ (47% Ni, 34% O and 17% P), and adds 0.20. The polar vibrations' mean frequency, weighted by what each adds and taken over inverse squares, is 288 cm⁻¹. That leaves out those under 138 cm⁻¹, which together add only 0.07.", "The lowest optical vibration's kinetic energy is 61% O, 21% Ni and 16% P, and the highest one's 78% O and 21% P.", "The structure's symmetry forbids piezoelectricity.", "For comparison, the crystal was relaxed again and calculated wholly in PBEsol, with a U of 6.2 eV on Ni. Its volume there is 0.8% larger. That gives a mean electronic permittivity of 2.86 and a static one of 6.05, with the lowest vibration at 53 cm⁻¹. That relaxation, and any run in PBEsol with phonons or Berry phases, count in this record's times, but not in its values."]}, "run_times": {"this_property": ["r²SCAN+U finite-difference Γ-point phonons with their ground state (42 atoms, 25 k-points, spin-polarised): 2.3 h on 16 vCPUs (AMD EPYC).", "r²SCAN+U single point with Berry-phase polarisation, 64 runs (42 atoms, 50 k-points, spin-polarised): 3.2 to 10 min each on 16 vCPUs, summing to 5.7 h.", "HSE06 single point (42 atoms, 9 k-points, spin-polarised): 62 s on 16 vCPUs (AMD EPYC).", "HSE06 DFPT permittivity and Born charges with their ground state (42 atoms, 9 k-points, spin-polarised): 32 min on 32 vCPUs (AMD EPYC).", "PBEsol+U single point, 2 runs (42 atoms, spin-polarised): 12 s (25 k-points) and 46 s (96 k-points) on 16 vCPUs (AMD EPYC).", "PBEsol+U relaxation (42 atoms, 25 k-points, spin-polarised, 7 steps): 34 s on 16 vCPUs (AMD EPYC).", "PBEsol+U single point with band energies, 2 runs (42 atoms, 96 k-points, spin-polarised): 60 s (bands at 47 k-points) and 98 s (bands at 106 k-points) on 16 vCPUs (AMD EPYC).", "PBEsol+U DFPT Γ-point phonons, permittivity and Born charges with their ground state (42 atoms, 25 k-points, spin-polarised): 2.2 h on 16 vCPUs (AMD EPYC).", "Together these used 181 vCPU-hours."]}}